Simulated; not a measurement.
{"formula": "Rb2Bi2USe6", "space_group": "C2/m", "property": "electric field gradients and quadrupole couplings", "method": {"name": "r²SCAN+rVV10", "program": "dft", "known_error": "In our tests on 74 crystals, none a known magnet or with a U, 83 quadrupole couplings lay typically 10% from the measured ones, but small ones can be far off, and in four salts with nearly degenerate d orbitals Fe's Mössbauer splittings were mostly 1.6 to 3 times too large."}, "notes": ["The gradients are for atoms at rest. Vzz is the tensor's principal value of largest size. A coupling is the size of eQVzz/h, for the isotope's tabulated quadrupole moment Q (Stone, IAEA, INDC(NDS)-0833, 2021, and for Bi arXiv:2503.19488). A site's number counts its element's sites in the structure's order. The gradients are calculated with harder PAW data than usual, which can change the gradients at elements other than Bi by about a tenth.", "Spin–orbit coupling is left out, which can move the gradients at and beside Bi and U. In our tests it moved some heavy elements' by next to nothing, and Bi's in Bi₂Se₃ by over half.", "The gradients are those of the magnetic state, whose order, uneven filling of the orbitals or slight distortion can give a site a gradient or an asymmetry that the structure's symmetry forbids. Where it makes a site's atoms differ, the largest is given. An NQR line leaves out the hyperfine field of that order, which would split it.", "The remaining notes are on the crystal's structure and ground state.", "A partly filled 5f shell has several states in r²SCAN, and a calculation can end in one that is up to 0.1 eV per atom above the lowest, with another gap and another ranking of the magnetic orders.", "The ground state's moments on uranium are the spins alone, without the orbital moments that spin–orbit coupling brings. The real moments on uranium, and their order, may be quite different, or they may vanish.", "r²SCAN puts the filled 5f levels of uranium too high and the empty ones too low, so the real gap may be much wider than r²SCAN's.", "The ground state's band edges weren't searched for again with spin–orbit coupling, so its gap with that may be too wide. The ground state's two gaps alone don't show whether spin–orbit coupling has inverted the bands.", "With spin–orbit coupling a gap in r²SCAN+rVV10 is usually too narrow, unless the bands are inverted, so it needn't be nearer the real one than the gap without.", "r²SCAN+rVV10 can choose the wrong magnetic order, or give one to a crystal that really has none."], "structure": {"cell": {"a": 7.323, "b": 12.612, "c": 8.44, "beta": 107.31}, "sites": [["Rb", "4g", 0, 0.1699, 0], ["Bi", "4h", 0, 0.3308, 0.5], ["U", "2c", 0, 0, 0.5], ["Se", "4i", 0.2547, 0, 0.3032], ["Se", "8j", 0.2331, 0.1616, 0.7004]], "relaxed_in": "r²SCAN+rVV10", "starting_structure": "a calculated one from the Alexandria database"}, "values": {"sites": {"Rb": {"Vzz_1e21_V_per_m2": -4.14, "asymmetry": 0.21, "isotope": "87Rb", "quadrupole_coupling_size_MHz": 13.4, "highest_NQR_line_MHz": 6.73}, "Bi": {"Vzz_1e21_V_per_m2": -6.42, "asymmetry": 0.19, "Vzz_axis": "at 53° to its shortest bond (to Se)", "isotope": "209Bi", "quadrupole_coupling_size_MHz": 65.5, "highest_NQR_line_MHz": 10.9}, "U": {"Vzz_1e21_V_per_m2": null}, "Se1": {"Vzz_1e21_V_per_m2": -12.0, "asymmetry": 0.11}, "Se2": {"Vzz_1e21_V_per_m2": -14.5, "asymmetry": 0.15}}}, "ground_state": {"method": "r²SCAN+rVV10", "program": "dft", "energy_above_hull_meV_per_atom": 0, "magnetic_order": "antiferromagnetic"}, "notes_on_the_results": {"notes": ["In 10²¹ V/m², Vzz comes out as −13.8 (asymmetry 0.10) at U. That isn't given as a value, since the f shell may be partly filled, and this calculation can't be relied on for which of its orbitals are filled.", "By Löwdin's projections, Bi's p orbital along the axis of Vzz holds 0.77 electrons, and the two across it 0.74 each on average. These counts move charge from anions to cations, so they compare only between sites with like neighbours, and to about 0.03 electron. In our tests an imbalance of under 0.2 electron followed the gradient poorly.", "The remaining notes are on the crystal's structure and ground state.", "The spins lie 7.3 Å or more apart and hardly couple, so they would be paramagnetic at all but the lowest temperatures."]}, "run_times": {"this_property": ["r²SCAN+rVV10 single point with electric field gradients (22 atoms, 60 k-points, spin-polarised, 800 eV cutoff): 9.8 min on 16 vCPUs (Intel Xeon).", "r²SCAN+rVV10 single point (22 atoms, 60 k-points, spin-polarised): 2.9 min on 16 vCPUs (Intel Xeon).", "Together these used 3.4 vCPU-hours."]}}